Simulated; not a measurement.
{"formula": "C14H16N4O4Sn", "space_group": "P-1", "property": "Mössbauer parameters", "of": {"nucleus": "119Sn"}, "method": {"name": "r²SCAN+rVV10", "program": "dft", "known_error": "In our tests its isomer shifts missed 27 measured ones by 0.12 mm/s on average, and its splittings were typically a quarter off, and too large for tin(II)."}, "notes": ["The parameters are for atoms at rest. Velocities are for the γ ray of 23.87 keV. The splitting has the sign of eQVzz, for the excited level's tabulated quadrupole moment Q of −132 mb (Stone, IAEA, INDC(NDS)-0833, 2021).", "The isomer shift is against CaSnO₃ or SnO₂, from the density at the nucleus by a straight line that is fitted to the measured shifts of 27 sites. How well it ranks similar crystals hasn't been tested.", "Spin–orbit coupling is left out, which can move the gradients at and beside Sn. In our tests it moved some heavy elements' by next to nothing, and Bi's in Bi₂Se₃ by over half.", "The remaining notes are on the crystal's structure and ground state.", "In a crystal of molecules, the gap in r²SCAN+rVV10 was typically 35 to 45% narrower than by G₀W₀ in our tests."], "values": {"sites": {"Sn": {"isomer_shift_mm_per_s": 1.36, "quadrupole_splitting_mm_per_s": 4.51, "Vzz_1e21_V_per_m2": -54.0, "asymmetry": 0.21, "Vzz_axis": "towards a neighbouring C"}}}, "structure": {"cell": {"a": 9.418, "b": 8.897, "c": 10.444, "alpha": 63.29, "beta": 79.05, "gamma": 76.54}, "sites": [["N", "2i", 0.0475, 0.3617, 0.2542], ["N", "2i", 0.1031, 0.4724, 0.2671], ["N", "2i", 0.3232, 0.9345, 0.2866], ["N", "2i", 0.3215, 0.8832, 0.1891], ["H", "2i", -0.0051, 0.1539, 0.9427], ["H", "2i", 0.0838, 0.7907, 0.8393], ["H", "2i", 0.0805, 0.0896, 0.7423], ["H", "2i", 0.0931, 0.0299, 0.5982], ["H", "2i", 0.1792, 0.2011, 0.5743], ["H", "2i", 0.2313, 0.2292, 0.8002], ["H", "2i", 0.2884, 0.3846, 0.5455], ["H", "2i", 0.3, 0.429, 0.0851], ["H", "2i", 0.281, 0.803, 0.9601], ["H", "2i", 0.3294, 0.5217, 0.6109], ["H", "2i", 0.3015, 0.6674, 0.7916], ["H", "2i", 0.3269, 0.0905, 0.4449], ["H", "2i", 0.3848, 0.3629, 0.8739], ["H", "2i", 0.3919, 0.549, 0.4305], ["H", "2i", 0.4501, 0.9944, 0.9206], ["H", "2i", 0.502, 0.2799, 0.4094], ["Sn", "2i", 0.1109, 0.693, 0.4455], ["C", "2i", 0.0172, 0.2433, 0.0956], ["C", "2i", 0.0854, 0.1361, 0.626], ["C", "2i", 0.0635, 0.211, 0.9748], ["C", "2i", 0.1023, 0.3235, 0.1326], ["C", "2i", 0.195, 0.2552, 0.8941], ["C", "2i", 0.2343, 0.369, 0.0531], ["C", "2i", 0.2802, 0.3324, 0.9344], ["C", "2i", 0.3038, 0.5136, 0.517], ["C", "2i", 0.3655, 0.8261, 0.87], ["C", "2i", 0.3785, 0.7484, 0.7773], ["C", "2i", 0.4129, 0.1162, 0.3571], ["C", "2i", 0.428, 0.039, 0.2645], ["C", "2i", 0.4612, 0.934, 0.849], ["C", "2i", 0.4889, 0.7778, 0.6643], ["O", "2i", 0.0376, 0.5052, 0.3754], ["O", "2i", 0.0624, 0.7087, 0.6614], ["O", "2i", 0.2294, 0.9018, 0.4026], ["O", "2i", 0.2223, 0.7925, 0.2166]], "relaxed_in": "r²SCAN+rVV10", "starting_structure": "a measured one from the Crystallography Open Database"}, "ground_state": {"method": "r²SCAN+rVV10", "program": "dft", "energy_above_hull_meV_per_atom": 402, "magnetic_order": "none"}, "notes_on_the_results": {"notes": ["By Löwdin's projections, Sn's valence shell holds 1.05 s and 1.50 p electrons, of which the p orbital along the axis of Vzz holds 0.66 electrons, and the two across it 0.42 each on average. These counts move charge from anions to cations, so they compare only between sites with like neighbours, and to about 0.03 electron. In our tests such counts followed large changes of a gradient, but not always those of about 10%. In a few test crystals an s electron was worth about +3.6 mm/s of shift, and a p electron −0.4.", "The remaining notes are on the crystal's structure and ground state.", "Its volume ends 9% smaller than in the measured structure from which it began. The calculation leaves out thermal and zero-point expansion."]}, "run_times": {"this_property": ["r²SCAN+rVV10 single point with electric field gradients (78 atoms, 64 k-points): 56 s on 16 vCPUs (Intel Xeon).", "r²SCAN+rVV10 single point (78 atoms, 64 k-points): 91 s on 16 vCPUs (Intel Xeon).", "Together these used 39 vCPU-minutes."]}}